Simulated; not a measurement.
{"formula": "CuZnP2O7", "space_group": "P-1", "property": "electric field gradients and quadrupole couplings", "method": {"name": "r²SCAN+U (U = 3 eV on Cu)", "program": "dft", "known_error": "In our tests on 74 crystals, none a known magnet or with a U, 83 quadrupole couplings lay typically 10% from the measured ones, but small ones can be far off, and in four salts with nearly degenerate d orbitals Fe's Mössbauer splittings were mostly 1.6 to 3 times too large."}, "notes": ["The gradients are for atoms at rest. Vzz is the tensor's principal value of largest size. A coupling is the size of eQVzz/h, for the isotope's tabulated quadrupole moment Q (Stone, IAEA, INDC(NDS)-0833, 2021). A site's number counts its element's sites in the structure's order.", "The gradients are those of the magnetic state, whose order, uneven filling of the orbitals or slight distortion can give a site a gradient or an asymmetry that the structure's symmetry forbids. Where it makes a site's atoms differ, the largest is given. An NQR line leaves out the hyperfine field of that order, which would split it.", "The remaining notes are on the crystal's structure and ground state.", "In our tests on ten oxides and oxychlorides of divalent Cu, the gap in r²SCAN with a U missed measured ones by 0.4 eV on average, and was from 1.0 too narrow to 0.4 too wide.", "r²SCAN+U can choose the wrong magnetic order, or give one to a crystal that really has none."], "caution": "Some of these results are doubtful; see the notes after them.", "values": {"sites": {"Cu": {"Vzz_1e21_V_per_m2": -17.7, "asymmetry": 0.12, "Vzz_axis": "at 85° to its shortest bond (to O)", "isotope": "63Cu", "quadrupole_coupling_size_MHz": 94.2, "highest_NQR_line_MHz": 47.2}, "Zn": {"Vzz_1e21_V_per_m2": 5.86, "asymmetry": 0.45, "isotope": "67Zn", "quadrupole_coupling_size_MHz": 17.3, "highest_NQR_line_MHz": 5.0}, "P1": {"Vzz_1e21_V_per_m2": 6.89, "asymmetry": 0.27}, "P2": {"Vzz_1e21_V_per_m2": 4.3, "asymmetry": 0.3}, "O1": {"Vzz_1e21_V_per_m2": 10.4, "asymmetry": 0.4, "isotope": "17O", "quadrupole_coupling_size_MHz": 6.42, "highest_NQR_line_MHz": 1.87}, "O2": {"Vzz_1e21_V_per_m2": 10.2, "asymmetry": 0.59, "isotope": "17O", "quadrupole_coupling_size_MHz": 6.28, "highest_NQR_line_MHz": 1.78}, "O3": {"Vzz_1e21_V_per_m2": 9.12, "asymmetry": 0.75, "isotope": "17O", "quadrupole_coupling_size_MHz": 5.64, "highest_NQR_line_MHz": 1.55}, "O4": {"Vzz_1e21_V_per_m2": 9.69, "asymmetry": 0.73, "isotope": "17O", "quadrupole_coupling_size_MHz": 6.0, "highest_NQR_line_MHz": 1.66}, "O5": {"Vzz_1e21_V_per_m2": 13.6, "asymmetry": 0.35, "isotope": "17O", "quadrupole_coupling_size_MHz": 8.4, "highest_NQR_line_MHz": 2.46}, "O6": {"Vzz_1e21_V_per_m2": 8.97, "asymmetry": 0.89, "isotope": "17O", "quadrupole_coupling_size_MHz": 5.55, "highest_NQR_line_MHz": 1.5}, "O7": {"Vzz_1e21_V_per_m2": 8.97, "asymmetry": 0.62, "isotope": "17O", "quadrupole_coupling_size_MHz": 5.56, "highest_NQR_line_MHz": 1.57}}}, "structure": {"cell": {"a": 6.081, "b": 6.286, "c": 7.078, "alpha": 69.54, "beta": 76.26, "gamma": 80.81}, "sites": [["Cu", "2i", 0.1605, 0.0937, 0.2774], ["Zn", "2i", 0.4406, 0.2846, 0.6999], ["P", "2i", 0.0988, 0.6396, 0.1738], ["P", "2i", 0.3426, 0.7898, 0.7349], ["O", "2i", 0.1001, 0.3952, 0.3097], ["O", "2i", 0.1322, 0.246, 0.8682], ["O", "2i", 0.1547, 0.9498, 0.6417], ["O", "2i", 0.2338, 0.785, 0.2348], ["O", "2i", 0.2485, 0.6231, 0.9553], ["O", "2i", 0.4572, 0.6301, 0.6138], ["O", "2i", 0.4887, 0.0675, 0.2425]], "relaxed_in": "r²SCAN+U (U = 3 eV on Cu)", "starting_structure": "a calculated one from the Alexandria database"}, "ground_state": {"method": "r²SCAN+U", "program": "dft", "energy_above_hull_meV_per_atom": 10, "magnetic_order": "antiferromagnetic"}, "notes_on_the_results": {"notes": ["By Löwdin's projections, Cu's d orbitals hold 9.21 electrons, and dxy + dx²−y² − (dxz + dyz)/2 − dz² is −0.72, with z along the axis of Vzz. These counts move charge from anions to cations, so they compare only between sites with like neighbours, and to about 0.03 electron. A positive imbalance makes Vzz more positive, but uneven p orbitals, which aren't counted, often outweigh it.", "Where the asymmetry is near 1, Vzz's sign and axis say little.", "The remaining notes are on the crystal's structure and ground state.", "The crystal lies 10 meV per atom above another structure of this formula, one from the Materials Project in space group P-1 too but with its atoms arranged differently.", "The electrons with a U may settle in several states, and this is the lowest that a search found in this cell."]}, "run_times": {"this_property": ["r²SCAN+U single point with electric field gradients (44 atoms, 84 k-points, spin-polarised): 71 s on 16 vCPUs (AMD EPYC).", "r²SCAN+U single point (44 atoms, 84 k-points, spin-polarised): 90 s on 16 vCPUs (AMD EPYC).", "Together these used 43 vCPU-minutes."]}}